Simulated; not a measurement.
{"formula": "Al2MoF9", "space_group": "P-3m1", "property": "a calculation that gave no result", "of": {"calculation": "magnetocrystalline anisotropy", "settings": {"functional": "r2SCAN", "self-consistent": false}}, "method": {"name": "magnetocrystalline anisotropy, for the crystal as relaxed in r²SCAN+U (U = 2.7 eV on Mo)", "program": "dft"}, "notes": ["The remaining notes are on the crystal's structure and ground state.", "The gap in r²SCAN+U may be too narrow, but a U on Mo or W can also open a gap in a crystal that is really a metal.", "r²SCAN+U can choose the wrong magnetic order, or give one to a crystal that really has none."], "structure": {"cell": {"a": 5.275, "c": 6.665}, "sites": [["Al", "2d", "1/3", "2/3", 0.3507], ["Mo", "1a", 0, 0, 0], ["F", "3f", 0.5, 0, 0.5], ["F", "6i", 0.1753, 0.8247, 0.1913]], "relaxed_in": "r²SCAN+U (U = 2.7 eV on Mo)", "starting_structure": "a calculated one, made by putting other elements into a structure from the Materials Project or the Crystallography Open Database and relaxing it with the learned potential PET-OMat"}, "ground_state": {"method": "r²SCAN+U", "program": "dft", "energy_above_hull_meV_per_atom": 32, "magnetic_order": "antiferromagnetic"}, "notes_on_the_results": {"notes": ["The anisotropy is not settled, since second variation couldn't be solved, and self-consistent runs alone aren't made for an order of so low a symmetry. The finest k-mesh has 32 points, with a smearing of 0.05 eV."]}, "run_times": {"this_calculation": ["r²SCAN single point with force-theorem magnetic anisotropy, stopped by an error (24 atoms, 32 k-points, spin-polarised): 31 s on 16 vCPUs (AMD EPYC).", "r²SCAN single point (24 atoms, 32 k-points, spin-polarised): 23 s on 4 vCPUs (AMD EPYC).", "pymatgen, Ewald sums of magnetic dipoles: 1 s on 4 vCPUs (Intel Xeon).", "Together these used 9.9 vCPU-minutes."]}}